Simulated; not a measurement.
{"material": "amorphous SiO₂/largely crystalline HfO₂ with an oxide layer of 50% Ce and 50% Ga", "family": "dipole layers between amorphous silica and largely crystalline hafnia", "design": {"dopant": "Ce", "codopant": "Ga", "share": 50}, "added_cations_1e14_per_cm2": {"Ce": 3.63, "Ga": 3.63}, "method": "Learned potentials made this structure. NEP89 quenched the two films, and PET-MAD relaxed them, and then, with every mass set to 25 u, melted the middle of the stack at 5000 K, held it at 3200 K for 4.5 ps, cooled it to 1400 K in 9 ps and then to 100 K, and relaxed it. r²SCAN at 500 eV (PAW, Γ point, dipole correction) then relaxed it for up to 12 steps, towards 0.12 eV/Å. Atoms tagged 0 stayed where the potentials put them, and those tagged 2 moved as one body. The undoped stacks' and crystalline oxides' values were calculated beforehand in the DFT code, with the same PAW files. A threshold shift is the vacuum step of a blank, which is the same stack with a layer of HfO₂, less this stack's.", "check_against_measurements": "This method missed its check: for six elements, differences between mean shifts were 0.32 V off, where 0.25 was allowed and predicting no change gives 0.44. That supports a large change's direction, and not its size. The other quantities are unchecked. No measured shift was compared for Ce. No measured shift was compared for Ga.", "limits": "There is no silicon channel, gate metal or fixed charge, and the layer was put at the interface by hand. The potentials have no explicit long-range electrostatics. PET-MAD's energies favour large dipoles more than r²SCAN's do, so it probably exaggerates differences between layers. The slab's free faces can set its gap. The melt's height is fixed by an assumed volume for each oxide, which the added thickness mostly repeats.", "note": "This is one small glass. Its step scatters from glass to glass by 0.6 to 1.2 V, depending on the layer, so only the mean of many is a prediction. A state's shares are as the DFT code divides it among the atoms, and another division would give other shares.", "zero_of_the_shifts": "The blank only adds HfO₂ to HfO₂, which should shift nothing, yet its vacuum step lies 0.26 ± 0.05 V from that of the stack with no layer, for an unknown cause. So the zero of these shifts is unsure by about that much, and those from the blank were mostly more negative than the measured ones. This layer's mean shift is negative from the blank and positive from the stack with no layer, so the calculation doesn't show which way it moves a threshold.", "threshold_shift_of_all_cells_V": {"mean": -0.253, "standard_error": 0.059, "cells": 126, "mean_from_the_stack_with_no_layer": 0.024}, "r2SCAN": {"vacuum_step_hafnia_less_silica_eV": -1.843, "slab_gap_eV": 1.023, "highest_filled_state_shares": {"O": 0.95, "Si": 0.05, "Hf": 0.0, "Ga": 0.0, "Ce": 0.0}, "lowest_empty_state_shares": {"O": 0.04, "Si": 0.0, "Hf": 0.0, "Ga": 0.0, "Ce": 0.96}, "threshold_shift_V": -0.08, "largest_force_left_eV_per_angstrom": 0.058, "dopants": {"Ce": {"effective_coordination_number": 4.58, "oxygen_bond_angstrom": 2.216, "share_of_its_oxygens_on_Si": 0.3, "share_of_its_oxygens_on_Hf": 0.65}, "Ga": {"effective_coordination_number": 3.91, "oxygen_bond_angstrom": 1.848, "share_of_its_oxygens_on_Si": 0.38, "share_of_its_oxygens_on_Hf": 0.44}}, "Si_O_Si_bridges": 41, "oxygens_on_one_Si": 14, "O_O_bonds": 0}, "structure_from_the_learned_potentials": {"cell_angstrom": [10.5, 10.5, 29.0], "elements": "O O O O O Si O Si O O O O Si O Si O Si O Si O O O O Si O Si Si Si O Si O O O Si O Si Si O Si Si O O Si O O Si O Si O O O O O O O Si Si O O O O Si O O O O O O Si O O Si O O O O Hf O Hf Hf Hf Hf O O O O O O O Hf O O O O O O Hf O Hf Hf O O O O O O Hf O O O O Hf O Hf O O O Hf O Hf O O O O Hf O O O O O Hf Hf Hf O O Hf Hf O O Hf O Hf Hf Hf O O O O Ga Ce O O O O Ce O O O O O Ga Ce Ga Ga O Ce", "tags": "1110100010101001100111111110100100011111110100100011001110100000010000101121112222212122212111212212111121221121212122222211221222121111121121121111111111111111111111", "positions_angstrom": [[3.457, 2.355, 9.7], [2.505, 7.658, 9.803], [6.683, 4.912, 11.507], [7.817, 4.798, 7.972], [7.647, 5.94, 14.441], [1.522, 1.25, 6.221], [5.402, 3.393, 7.715], [4.64, 0.647, 6.352], [6.21, 9.231, 12.295], [2.52, 8.545, 5.401], [4.99, 4.691, 9.565], [1.077, 5.396, 6.702], [4.106, 0.856, 9.324], [9.558, 6.74, 7.933], [8.636, 4.002, 6.816], [9.611, 1.196, 9.625], [2.434, 8.429, 12.917], [3.071, 0.876, 6.107], [10.462, 2.067, 8.575], [3.525, 9.433, 12.212], [0.858, 8.766, 12.505], [7.224, 6.531, 9.543], [5.055, 1.021, 13.012], [3.148, 6.526, 10.776], [0.444, 1.617, 12.091], [9.965, 9.453, 12.986], [4.94, 10.254, 12.026], [1.106, 8.886, 6.119], [6.222, 8.606, 14.843], [4.436, 5.568, 5.72], [0.708, 10.421, 5.658], [0.873, 3.033, 9.607], [4.964, 9.688, 5.719], [10.241, 6.297, 6.514], [1.336, 2.779, 5.616], [7.14, 9.192, 13.629], [4.064, 5.239, 16.523], [8.478, 2.428, 11.643], [1.376, 2.589, 13.006], [9.578, 1.302, 11.281], [4.772, 6.755, 10.835], [2.612, 5.064, 10.122], [2.011, 4.146, 6.248], [9.269, 10.29, 11.787], [1.316, 8.785, 7.745], [4.153, 4.334, 8.2], [2.285, 3.342, 11.896], [5.995, 3.208, 6.191], [0.04, 7.7, 5.736], [4.352, 5.691, 7.341], [2.64, 6.915, 12.284], [8.66, 8.389, 13.401], [7.597, 3.036, 6.085], [9.241, 5.176, 5.846], [2.896, 10.266, 9.233], [2.285, 3.42, 10.296], [5.964, 5.76, 10.31], [9.753, 3.099, 7.557], [9.35, 5.064, 10.133], [5.626, 4.54, 5.326], [3.855, 8.33, 7.64], [4.02, 8.399, 6.01], [4.667, 7.1, 5.274], [5.421, 1.825, 5.587], [1.115, 1.322, 7.766], [5.054, 0.332, 10.512], [2.792, 3.655, 7.601], [5.012, 0.698, 7.937], [2.661, 8.774, 8.662], [3.067, 4.83, 5.206], [2.409, 1.789, 13.951], [8.626, 5.834, 8.902], [5.683, 5.37, 20.139], [3.953, 7.775, 18.114], [2.199, 1.9, 23.792], [5.352, 6.232, 16.456], [3.984, 9.258, 19.696], [5.183, 0.874, 15.643], [7.449, 8.297, 23.366], [2.197, 5.711, 22.27], [0.448, 8.298, 23.368], [0.449, 3.047, 23.368], [7.449, 6.824, 21.978], [9.222, 0.169, 20.14], [0.448, 9.549, 21.783], [10.352, 10.142, 14.4], [0.449, 1.576, 21.978], [5.699, 7.152, 23.792], [0.449, 4.299, 21.785], [5.714, 6.712, 18.576], [9.196, 9.591, 23.739], [2.575, 0.357, 16.502], [2.204, 5.402, 20.15], [1.039, 8.2, 17.88], [9.197, 1.9, 23.791], [9.13, 2.89, 20.094], [3.949, 8.297, 23.369], [7.447, 1.574, 21.977], [3.476, 2.022, 15.551], [5.698, 5.711, 22.27], [2.622, 5.96, 16.361], [2.093, 2.93, 19.753], [7.729, 2.966, 17.874], [0.353, 6.724, 14.762], [2.198, 7.15, 23.794], [9.318, 8.214, 19.508], [5.697, 0.462, 22.267], [9.198, 7.15, 23.793], [5.68, 8.137, 20.05], [7.341, 0.405, 18.324], [3.946, 4.297, 21.786], [0.516, 9.373, 19.605], [7.448, 9.548, 21.782], [2.253, 6.664, 18.563], [3.946, 9.547, 21.784], [2.212, 8.124, 20.023], [2.196, 9.592, 23.742], [2.197, 0.462, 22.268], [0.448, 6.825, 21.979], [9.198, 0.462, 22.267], [5.698, 1.901, 23.792], [5.697, 4.343, 23.744], [5.621, 0.156, 20.219], [9.162, 5.459, 20.036], [7.448, 3.046, 23.368], [3.948, 1.575, 21.979], [0.496, 5.635, 18.195], [3.948, 6.823, 21.982], [7.446, 4.298, 21.785], [2.195, 4.342, 23.745], [7.471, 4.074, 19.639], [9.198, 5.711, 22.269], [7.439, 9.337, 19.637], [0.148, 2.812, 18.093], [4.0, 2.161, 18.211], [1.894, 1.623, 18.138], [3.98, 3.73, 19.728], [9.198, 4.34, 23.741], [2.251, 0.193, 19.835], [9.055, 1.58, 18.568], [5.699, 9.592, 23.741], [0.352, 4.155, 19.669], [9.04, 6.756, 18.049], [3.948, 3.046, 23.369], [3.982, 5.079, 18.204], [9.296, 8.008, 16.422], [7.674, 0.142, 14.048], [7.348, 5.502, 18.149], [6.381, 1.367, 14.222], [4.576, 9.235, 16.051], [0.536, 3.629, 13.92], [2.086, 3.029, 16.569], [7.116, 2.947, 14.602], [4.752, 10.11, 17.981], [0.708, 4.792, 15.725], [5.82, 2.825, 19.785], [2.661, 8.616, 14.545], [7.239, 7.963, 18.113], [0.214, 0.235, 17.996], [9.221, 5.267, 16.423], [8.223, 4.112, 11.193], [7.133, 4.517, 15.842], [9.034, 7.006, 14.842], [5.624, 1.244, 18.645], [4.488, 3.913, 15.707], [0.792, 9.148, 15.967]]}, "structure_after_r2SCAN": {"cell_angstrom": [10.5, 10.5, 29.0], "elements": "O O O O O Si O Si O O O O Si O Si O Si O Si O O O O Si O Si Si Si O Si O O O Si O Si Si O Si Si O O Si O O Si O Si O O O O O O O Si Si O O O O Si O O O O O O Si O O Si O O O O Hf O Hf Hf Hf Hf O O O O O O O Hf O O O O O O Hf O Hf Hf O O O O O O Hf O O O O Hf O Hf O O O Hf O Hf O O O O Hf O O O O O Hf Hf Hf O O Hf Hf O O Hf O Hf Hf Hf O O O O Ga Ce O O O O Ce O O O O O Ga Ce Ga Ga O Ce", "tags": "1110100010101001100111111110100100011111110100100011001110100000010000101121112222212122212111212212111121221121212122222211221222121111121121121111111111111111111111", "positions_angstrom": [[3.452, 2.339, 9.682], [2.515, 7.633, 9.783], [6.66, 4.855, 11.492], [7.817, 4.798, 7.972], [7.501, 5.736, 14.246], [1.522, 1.25, 6.221], [5.402, 3.393, 7.715], [4.64, 0.647, 6.352], [6.067, 9.126, 12.242], [2.52, 8.545, 5.401], [4.971, 4.677, 9.571], [1.077, 5.396, 6.702], [4.091, 0.844, 9.307], [9.558, 6.74, 7.933], [8.636, 4.002, 6.816], [9.581, 1.152, 9.564], [2.293, 8.327, 12.844], [3.071, 0.876, 6.107], [10.462, 2.067, 8.575], [3.373, 9.348, 12.154], [0.709, 8.662, 12.472], [7.214, 6.516, 9.562], [4.867, 0.866, 13.036], [3.128, 6.48, 10.747], [0.424, 1.424, 11.964], [9.802, 9.354, 12.917], [4.799, 10.15, 11.986], [1.106, 8.886, 6.119], [6.057, 8.371, 14.742], [4.436, 5.568, 5.72], [0.708, 10.421, 5.658], [0.85, 3.014, 9.621], [4.964, 9.688, 5.719], [10.241, 6.297, 6.514], [1.336, 2.779, 5.616], [6.99, 9.019, 13.572], [3.821, 4.974, 16.382], [8.482, 2.396, 11.606], [1.298, 2.411, 12.905], [9.508, 1.217, 11.208], [4.749, 6.716, 10.858], [2.591, 5.014, 10.135], [2.011, 4.146, 6.248], [9.116, 10.222, 11.738], [1.316, 8.785, 7.745], [4.153, 4.334, 8.2], [2.258, 3.222, 11.888], [5.995, 3.208, 6.191], [0.04, 7.7, 5.736], [4.352, 5.691, 7.341], [2.549, 6.828, 12.238], [8.514, 8.254, 13.304], [7.597, 3.036, 6.085], [9.241, 5.176, 5.846], [2.874, 10.265, 9.227], [2.274, 3.376, 10.29], [5.952, 5.738, 10.315], [9.753, 3.099, 7.557], [9.344, 5.054, 10.131], [5.626, 4.54, 5.326], [3.855, 8.33, 7.64], [4.02, 8.399, 6.01], [4.667, 7.1, 5.274], [5.421, 1.825, 5.587], [1.115, 1.322, 7.766], [5.0, 0.292, 10.515], [2.792, 3.655, 7.601], [5.012, 0.698, 7.937], [2.661, 8.774, 8.662], [3.067, 4.83, 5.206], [2.261, 1.574, 13.88], [8.626, 5.834, 8.902], [5.41, 5.021, 19.998], [3.69, 7.458, 18.004], [1.934, 1.533, 23.654], [5.093, 5.988, 16.31], [3.71, 8.921, 19.576], [5.006, 0.592, 15.646], [7.184, 7.93, 23.227], [1.932, 5.344, 22.132], [0.184, 7.931, 23.23], [0.184, 2.68, 23.229], [7.184, 6.457, 21.839], [8.963, -0.178, 19.994], [0.183, 9.182, 21.645], [10.162, 10.016, 14.355], [0.184, 1.209, 21.84], [5.435, 6.785, 23.653], [0.184, 3.932, 21.647], [5.454, 6.392, 18.464], [8.932, 9.224, 23.6], [2.341, 0.059, 16.392], [1.968, 5.049, 20.003], [0.828, 7.911, 17.744], [8.933, 1.533, 23.653], [8.869, 2.548, 19.965], [3.684, 7.93, 23.23], [7.183, 1.208, 21.839], [3.285, 1.755, 15.504], [5.433, 5.344, 22.131], [2.38, 5.689, 16.22], [1.846, 2.593, 19.62], [7.497, 2.648, 17.743], [0.171, 6.49, 14.652], [1.933, 6.784, 23.656], [9.074, 7.877, 19.364], [5.432, 0.095, 22.129], [8.933, 6.783, 23.655], [5.423, 7.801, 19.92], [7.075, 0.079, 18.201], [3.681, 3.93, 21.648], [0.255, 9.04, 19.473], [7.183, 9.181, 21.643], [1.997, 6.345, 18.445], [3.682, 9.18, 21.646], [1.934, 7.772, 19.916], [1.931, 9.225, 23.604], [1.933, 0.095, 22.13], [0.184, 6.458, 21.84], [8.934, 0.095, 22.128], [5.433, 1.534, 23.654], [5.433, 3.976, 23.606], [5.351, -0.185, 20.078], [8.897, 5.116, 19.874], [7.183, 2.68, 23.23], [3.684, 1.208, 21.84], [0.25, 5.32, 18.062], [3.683, 6.456, 21.843], [7.181, 3.931, 21.646], [1.93, 3.975, 23.606], [7.208, 3.728, 19.489], [8.934, 5.344, 22.13], [7.179, 9.008, 19.502], [-0.103, 2.486, 17.972], [3.746, 1.859, 18.037], [1.631, 1.302, 18.012], [3.723, 3.413, 19.587], [8.933, 3.973, 23.603], [1.997, -0.149, 19.688], [8.802, 1.254, 18.434], [5.434, 9.226, 23.603], [0.097, 3.817, 19.532], [8.771, 6.425, 17.922], [3.684, 2.679, 23.231], [3.75, 4.769, 18.05], [9.071, 7.744, 16.308], [7.507, -0.057, 14.082], [7.072, 5.18, 18.008], [6.191, 1.142, 14.246], [4.379, 8.935, 15.936], [0.39, 3.432, 13.778], [1.829, 2.746, 16.451], [6.921, 2.739, 14.503], [4.478, 9.787, 17.867], [0.48, 4.524, 15.608], [5.553, 2.485, 19.634], [2.518, 8.443, 14.476], [6.983, 7.643, 17.98], [-0.037, -0.091, 17.854], [8.972, 5.017, 16.289], [8.219, 4.09, 11.177], [6.89, 4.352, 15.666], [8.863, 6.802, 14.692], [5.361, 0.918, 18.505], [4.243, 3.648, 15.57], [0.561, 8.897, 15.871]]}, "run_times": ["melt and quench of 2 cells with the learned potential PET-MAD, 64 runs (166 atoms): 2,570 to 5,156 s each on 4 vCPUs (AMD EPYC, Intel Xeon).", "r²SCAN relaxation, 128 runs (166 atoms): 388 to 4,850 s each on 16 vCPUs (AMD EPYC, Intel Xeon).", "HSE06 single point, 4 runs (166 atoms): 879 to 1,239 s each on 16 vCPUs (AMD EPYC, Intel Xeon)."]}